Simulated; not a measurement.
{"formula": "Zr6CuIn2", "space_group": "P-62m", "property": "relaxed structure and formation energy", "method": {"name": "r²SCAN", "program": "dft", "known_error": "On alloys and other crystals with few anions or none in our tests, it missed measured formation enthalpies by 0.05 eV per atom and volumes by 1.5% on average. Its competing phases and elements may have used any of our builds. Put on one zero, their energies agreed within 0.13 meV per atom in nine of ten, but about one magnetic run in fifty ended in another state."}, "notes": ["A learned potential took the relaxation's first steps, and DFT finished it. No distortion of lower symmetry was looked for, except any that an order of spins or orbitals brings, so the crystal may be unstable against one.", "The hull is built from a list of measured and predicted phases of these elements, in the same method. Most of those were relaxed by a learned potential and then loosely by DFT, which in a few left the potential's cell as it was.", "In our tests the cohesive energies of 22 transition metals missed by 0.4 eV per atom on average, and a compound carries its elements' errors in proportion.", "The states at the Fermi level are averaged over about 0.1 eV.", "A label such as Zr1 counts that element's sites, in the structure's order.", "The formation energy is relative to ω-Zr (lower in r²SCAN than its usual form), fcc Cu and tetragonal In.", "Our list of phases has no other structure of this formula, so none was compared."], "values": {"formation_energy_eV_per_atom": -0.235, "energy_above_hull_meV_per_atom": 62, "cohesive_energy_eV_per_atom": 4.99, "band_gap_eV": 0.0, "states_at_fermi_level_per_eV_per_atom": 1.04, "unenhanced_sommerfeld_coefficient_mJ_per_K2_per_mol_of_atoms": 2.46, "density_g_per_cm3": 7.09, "volume_Å3_per_atom": 21.88, "magnetic_order": "none", "dimensions_of_bonding": 3, "is_polar": false, "nearest_neighbours_Å": {"Zr–Cu": 2.68, "Zr–In": 3.04}, "neighbours": {"Zr1": "4 In at 3.04 Å, 1 Cu at 3.18 Å and 8 Zr (4 at 3.28, 2 at 3.36 and 2 at 3.48 Å)", "Zr2": "2 Cu at 2.68 Å (81° apart), 2 In at 3.08 Å and 10 Zr at 3.28 to 3.53 Å", "Cu": "9 Zr (6 at 2.68 and 3 at 3.18 Å)", "In": "9 Zr (6 at 3.04 and 3 at 3.08 Å) and 2 In at 3.48 Å"}, "shortest_distances_of_other_pairs_Å": {"Cu–Cu": 3.48}, "lowest_mixture_of_other_formulas": [{"formula": "Zr3In", "space_group": "Pm-3m", "share_of_atoms": 0.711, "formation_energy_eV_per_atom": -0.298, "structure_is_from": "the Materials Project"}, {"formula": "Zr2Cu2In", "space_group": "P4_2/mnm", "share_of_atoms": 0.222, "formation_energy_eV_per_atom": -0.344, "structure_is_from": "OQMD"}, {"formula": "Zr2Cu", "space_group": "I4/mmm", "share_of_atoms": 0.067, "formation_energy_eV_per_atom": -0.128, "structure_is_from": "the Materials Project"}], "energy_above_that_mixture_meV_per_atom": 62}, "structure": {"cell": {"a": 8.087, "c": 3.476}, "sites": [["Zr", "3f", 0.3927, 0, 0], ["Zr", "3g", 0.7478, 0, 0.5], ["Cu", "1a", 0, 0, 0], ["In", "2d", "1/3", "2/3", 0.5]], "relaxed_in": "r²SCAN", "before_relaxation": {"source": "a calculated one from the Alexandria database", "space_group": "P-62m", "cell": {"a": 8.144, "c": 3.458}, "sites": [["Zr", "3f", 0.3903, 0, 0], ["Zr", "3g", 0.7459, 0, 0.5], ["Cu", "1a", 0, 0, 0], ["In", "2d", "1/3", "2/3", 0.5]]}}, "notes_on_the_results": {"notes": ["No lower state came from starting with parallel or opposed spins."]}, "run_times": {"relaxation_and_ground_state": ["The learned potential PET-MAD, first guess at the structure, which DFT may not use (9 atoms): 10 s on 4 vCPUs (AMD EPYC).", "r²SCAN single point, 13 runs (9 atoms): from 14 s (250 k-points, light settings) to 41 s (250 k-points, spin-polarised, light settings) on 4 vCPUs (AMD EPYC), summing to 5.0 min.", "r²SCAN single point, 4 runs (18 atoms, spin-polarised, light settings): from 25 s (5×5×5 k-mesh) to 43 s (180 k-points) on 16 vCPUs (AMD EPYC), summing to 2.3 min.", "r²SCAN relaxation (9 atoms, 275 k-points, 6 steps): 23 s on 4 vCPUs (AMD EPYC).", "r²SCAN relaxation (9 atoms, 504 k-points, 4 steps): 15 s on 16 vCPUs (AMD EPYC).", "r²SCAN single point with band energies (9 atoms, 275 k-points, bands at 118 k-points): 12 s on 16 vCPUs (AMD EPYC).", "Together these used 66 vCPU-minutes."]}}